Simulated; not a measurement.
{"formula": "AgAlO2", "space_group": "P6_3/mmc", "property": "point defect", "of": {"defect": "Mn on Al's site"}, "method": {"name": "r²SCAN supercell at one k-point, searched from several starting structures in PBEsol, corrected for its size, and set against HSE06's band edges", "program": "VASP 6.6.1, with our DFT code for the band edges and the permittivity, and pydefect 0.10.1 for the correction", "known_error": "Twenty-nine levels of Ti to Cu, nearly all in tetrahedral semiconductors, were 0.2 eV from measured ones on average, but both in gaps of over 3.5 eV were 0.8 too high; formation energies were 0.5 eV off for Schottky and Frenkel pairs, nearly all in halides, and a like calculation of neutral oxygen vacancies was 0.8 eV off."}, "notes": ["Charges from +4 to −2 were calculated, in a supercell of 96 atoms whose images lie 10.0 Å apart. There, at one mean-value k-point, away from Γ, VASP relaxed 33 defect structures with PBEsol, and then, with r²SCAN, the best at each charge that the defect held. A relaxation stops, often at its first step in the second functional, once it is predicted to gain under 4 meV more in the first or 8 meV in the second, and that gain is counted. One that runs out of steps may have up to 50 meV left. The size correction (after Kumagai and Oba) uses a static permittivity of 8.1 to 11.0 by axis.", "Where Mn has a partly filled d or f shell, its levels are less sure, since r²SCAN misplaces such a shell.", "Only the nearest neighbours are listed, so longer bonds may be left out.", "The remaining notes are on the crystal's structure and ground state.", "r²SCAN puts Cu's and Ag's filled d levels too high, so such a compound's gap is typically 0.8 to 1.5 eV too narrow, and can close."], "caution": "Some of these results are doubtful; see the notes after them.", "values": {"stable_charges": null, "transition_levels": null, "formation_energy_with_fermi_level_at_valence_band_top_eV": null, "formation_energy_with_fermi_level_in_mid_gap_eV": null}, "structure": {"cell": {"a": 2.88, "c": 12.26}, "sites": [["Ag", "2c", "1/3", "2/3", 0.25], ["Al", "2a", 0, 0, 0], ["O", "4f", "1/3", "2/3", 0.0779]], "relaxed_in": "r²SCAN", "starting_structure": "a measured one from the Crystallography Open Database"}, "ground_state": {"method": "r²SCAN", "program": "our DFT code", "energy_above_hull_meV_per_atom": 0, "magnetic_order": "none"}, "notes_on_the_results": {"notes": ["The band edges are HSE06's, by our DFT code, 2.8 eV apart. Aligned by the mean electrostatic potential, HSE06's valence-band top lies 0.72 eV below r²SCAN's, and its conduction-band bottom 0.23 eV above r²SCAN's, whose gap is 1.90 eV with the supercell's settings. Unless it is said below, a deep level stays put while those edges move, so its depth changes by that edge's shift.", "The defect's levels aren't settled, since at a charge of +4 a run didn't finish or didn't settle.", "The study goes on without counting those runs of the defect, so none of the numbers below is settled. That leaves no calculated state at a charge of +4, though one there may be stable. It may lie far lower, so any formation energy below may be far too high, and any charge beyond those that were calculated is a guess. As the Fermi level rises through the gap, the defect's charge goes from +1 to 0. (+1/0) lies 1.88 eV above the valence-band top and 0.96 eV below the conduction-band bottom.", "At a charge of +1, with three unpaired electrons and 96% of the atoms' spin on one Mn, it has 6 O at 1.91 Å, where Al had 6 O at 1.92 Å. At a charge of 0, with four unpaired electrons and 94% of the atoms' spin on one Mn, it has 6 O at 1.95 to 2.11 Å, where Al had 6 O at 1.92 Å.", "Formation energy, not settled: 0.19 eV with the Fermi level in mid-gap (−1.23 eV at the valence-band top and 0.65 eV at the conduction-band bottom), with chemical potentials, counted from the elements at 0 K, of −4.20 eV for Mn and −6.90 eV for Al, in equilibrium with elemental Ag, solid Al₂O₃ from the Materials Project and solid MnO₂ from the Materials Project. By these energies the crystal can't form from O₂ at 1000 K and 1 bar (−1.10 eV for O), so the growth that needs the least of that gas is taken, whether or not it is the best. Where the energy is below zero, the defect would form until it had moved the Fermi level.", "At a charge of 0 the defect can capture a hole from the valence-band top, which frees 1.88 eV. Its luminescence isn't settled, since its levels aren't, so these numbers are only for information. The atoms then move, by 1.6 amu^½ Å in mass-weighted distance, and give 0.76 eV to phonons, so the emission peaks at 1.12 eV. Of that relaxation, 0.13 eV is the correction for the cell's size, mostly for the ions' polarisation beyond it. The motion and its forces are only those within the cell. By the forces that set off that motion, the phonons' mean energy is 58 meV, and so the Huang–Rhys factor is 13. That makes the band 0.50 eV wide at half its height in the cold, and 0.55 eV at 300 K. The two states' parabolas cross 0.41 eV up, which is the classical barrier to capture without light. Any error in HSE06's gap passes into these energies."]}, "run_times": {"this_property": ["Our DFT code, r²SCAN single point (8 atoms, 128 k-points): 5 s on 4 vCPUs (AMD EPYC).", "Our DFT code, HSE06 single point with band energies (8 atoms, 128 k-points, bands at 2 k-points): 14 s on 16 vCPUs (AMD EPYC).", "Our DFT code, r²SCAN single point with band energies (8 atoms, 300 k-points, bands at 4 k-points): 5 s on 4 vCPUs (AMD EPYC).", "Our DFT code, r²SCAN DFPT Γ-point phonons, permittivity and Born charges with their ground state (8 atoms, 300 k-points, further k-points of its own for the field's response): 13 s on 16 vCPUs (AMD EPYC).", "pydefect, finite-size charge corrections, 33 runs: 2 to 5 s each on 4 vCPUs, summing to 85 s.", "Its runs, timed or not, include those on the perfect crystal, and any on an element, but not those behind its hull of competing phases."]}}